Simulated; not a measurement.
{"material": "amorphous Ge₃₅Si₂₆Se₃₉", "nominal_atomic_percent": {"Ge": 35.0, "Se": 39.0, "Si": 26.0}, "how_its_cells_were_made": "A learned potential (a NEP) cooled 6 melts of about 100 atoms (starting temperature 1200 K) at 0.7 K/ps, under 0.3 GPa, and another, PET-MAD, annealed them. VASP, in r²SCAN+rVV10 without spin, then relaxed each glass's atoms and volume at 0 K. The melts were cooled under a load, which was chosen to bring six trial glasses near their measured densities. So fast a quench leaves more disorder than a real glass has, and the composition may really crystallise or unmix.", "cell": "Number 5 of 6. One cell's values scatter about the glass's.", "atoms_in_the_cell": {"Ge": 35, "Se": 39, "Si": 26}, "structure": {"method": "A learned potential's quench, last relaxed in r²SCAN+rVV10 by our DFT code.", "cubic_cell_side_angstrom": 13.635, "positions_angstrom": {"Ge": [[5.33, 12.03, 13.43], [6.02, 13.45, 10.12], [0.02, 6.64, 5.03], [6.39, 10.78, 1.68], [3.43, 11.21, 8.45], [5.08, 4.75, 9.75], [3.21, 10.89, 6.06], [10.13, 8.32, 6.52], [10.03, 4.17, 9.34], [5.36, 1.56, 11.67], [5.85, 11.25, 11.17], [2.78, 5.63, 10.51], [6.7, 3.57, 11.24], [4.88, 9.59, 9.63], [9.87, 5.99, 5.88], [2.45, 3.9, 2.38], [6.62, 6.31, 8.62], [8.08, 10.44, 11.61], [2.01, 7.7, 4.16], [7.66, 8.69, 1.21], [10.29, 13.61, 10.63], [12.6, 1.95, 4.85], [6.36, 8.62, 7.82], [11.23, 11.45, 7.29], [2.87, 1.85, 11.79], [5.05, 2.78, 5.75], [0.75, 11.14, 3.29], [11.38, 9.51, 1.48], [7.61, 5.33, 6.57], [4.6, 12.33, 4.65], [7.98, 2.73, 9.22], [5.49, 4.91, 13.31], [9.71, 10.71, 9.75], [9.54, 8.45, 2.74], [8.79, 8.67, 8.6]], "Se": [[3.44, 8.53, 5.92], [4.47, 9.8, 2.74], [8.97, 4.42, 2.59], [7.99, 8.24, 12.56], [4.06, 8.29, 13.04], [8.16, 0.26, 9.02], [10.43, 1.48, 5.81], [6.12, 6.9, 1.57], [11.76, 1.4, 9.16], [11.36, 9.56, 11.18], [12.61, 6.7, 8.6], [0.6, 0.09, 6.26], [9.73, 1.82, 12.26], [8.99, 11.82, 13.38], [13.17, 3.46, 11.83], [2.79, 1.79, 9.0], [8.8, 6.33, 9.84], [0.54, 0.89, 1.63], [13.07, 3.44, 7.02], [5.6, 3.52, 1.84], [10.56, 1.01, 2.06], [5.28, 0.29, 6.5], [0.3, 12.6, 9.88], [7.31, 10.46, 5.37], [12.54, 12.45, 13.03], [6.04, 5.89, 4.87], [1.15, 9.07, 10.67], [2.01, 3.06, 4.73], [2.73, 5.4, 7.42], [3.03, 4.21, 12.72], [2.75, 11.8, 0.09], [3.58, 0.32, 3.21], [3.09, 6.21, 2.66], [13.1, 4.19, 1.94], [7.46, 2.94, 6.79], [5.99, 0.6, 0.17], [10.49, 5.4, 12.99], [0.24, 6.95, 13.17], [7.62, 0.46, 3.81]], "Si": [[12.47, 6.16, 2.99], [9.87, 0.09, 4.09], [6.8, 11.98, 3.74], [12.67, 13.22, 8.06], [12.54, 8.05, 6.7], [1.12, 4.72, 5.96], [1.16, 10.66, 9.01], [13.35, 10.22, 7.16], [1.96, 12.82, 2.13], [12.25, 13.24, 1.52], [9.42, 9.78, 4.74], [1.31, 9.05, 2.37], [11.0, 10.74, 13.08], [4.21, 13.53, 8.52], [10.87, 3.63, 11.55], [4.09, 3.54, 7.92], [12.09, 11.35, 2.87], [6.83, 5.15, 2.85], [3.07, 9.62, 0.95], [11.4, 5.04, 7.55], [0.95, 11.45, 5.62], [3.27, 8.14, 10.82], [10.81, 11.66, 4.79], [12.69, 5.02, 13.41], [13.13, 7.9, 1.49], [10.15, 6.19, 3.5]]}}, "density": {"method": "The volume that VASP's r²SCAN+rVV10 gave after the learned potential's quench.", "known_error": "It was about 4% under the measured density in 32 chalcogenide glasses and films.", "g_per_cm3": 4.16}, "thermal_conductivity": {"method": "Calculated by the harmonic theory of Allen and Feldman, in r²SCAN+rVV10 without spin, by our plane-wave PAW DFT code. That relaxed the cell's atoms again at its volume, to 0.003 eV/Å, and found its force constants by perturbation theory, at 300 eV and Γ. They were interpolated to 4×4×4 wavevectors, with the long-ranged forces of the Born charges. A mode's diffusivity sums its couplings to the others by the heat flux, and we gave that sum's delta function a Gaussian's standard deviation of 0.53 meV, which is four spacings of the lower half of the modes. The modes have Bose–Einstein statistics, and the structure is frozen at every temperature. Anharmonicity, the long free paths of sound waves, any electrons' heat and a film's interfaces are left out.", "known_error": "It usually reads low, and it failed its check on changes. For about 35 chalcogenide glasses and films at room temperature, it gave a median of about 0.75 of the measured value, and 0.6 to 1.15 for eight in ten. Most bulk selenides read about 0.7, as did Ge₂Sb₂Te₅, the best-measured film, while one laboratory's films and two Te-rich glasses mostly read high. It followed the changes among bulk Ge–Ga–Se glasses, but among like tellurides it did worse than assuming none. Other temperatures are unchecked, and many such glasses soften or crystallise below 600 K.", "at_300_k_w_per_m_k": 0.225, "along_x_y_and_z_at_300_k_w_per_m_k": [0.233, 0.205, 0.236], "by_temperature_w_per_m_k": {"100 K": 0.191, "150 K": 0.21, "200 K": 0.218, "250 K": 0.222, "300 K": 0.225, "400 K": 0.228, "500 K": 0.229, "600 K": 0.23}}, "dielectric_response": {"method": "Perturbation theory in r²SCAN+rVV10 by our DFT code, on one shifted k-point, with the ions' part from the harmonic modes at Γ. One soft mode can dominate that part in a cell.", "known_error": "These weren't checked against measurements, and defect levels in a quenched cell's gap can inflate them. In 99 chalcogenide cells the electronic constant was a median 6% above that of a method in VASP, and the static one 9%. In this cell, the program warned that the k-points may be too few for this response.", "electronic_dielectric_constant": 10.7, "static_dielectric_constant": 15.9, "mean_born_charges_e": {"Ge": 0.89, "Se": -1.76, "Si": 1.44}}, "run_times": ["r²SCAN+rVV10 relaxation, perturbation theory with a field and Allen–Feldman sums in our DFT code (100 atoms): 682 s on 16 vCPUs (AMD EPYC)."]}